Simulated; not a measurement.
{"formula": "K(IF5)2(HF2)", "space_group": "I4/mcm", "property": "dielectric response", "method": {"name": "r²SCAN perturbation theory, at 0 K", "program": "dft", "known_error": "In our tests against measurements, in r²SCAN, electronic permittivities of main-group and closed-shell compounds were typically 4% too high (65 crystals), but no tested crystal was molecular or hydrogen-bonded."}, "notes": ["The indices and the reflectance, at normal incidence, hold well below the gap and above the vibrations, and the polarisability is by Clausius and Mossotti's relation. A single permittivity is a mean over directions, and the single index and the reflectance follow from the mean electronic permittivity. The principal indices are listed lowest first, and the birefringence is their spread.", "Tensors have x along a and y in the plane of a and b, and a Born tensor is that of the atom at its site's listed position, with a row for each direction of the field. An element's sites are numbered in the structure's order.", "The listed frequencies are harmonic, at Γ and transverse, with each degenerate set given once, and a negative one is imaginary. Stability away from Γ wasn't calculated.", "The values leave out spin–orbit coupling.", "The remaining notes are on the crystal's structure and ground state.", "The gap of a halide in r²SCAN is typically 25 to 35% too narrow, by our tests.", "With spin–orbit coupling a gap in r²SCAN is usually too narrow, so it needn't be nearer the real one than the gap without."], "caution": "Some of these results are doubtful; see the notes after them.", "structure": {"cell": {"a": 9.812, "c": 10.586}, "sites": [["K", "4a", 0, 0, 0.25], ["H", "4b", 0, 0.5, 0.25], ["I", "8h", 0.157, 0.657, 0], ["F", "8g", 0, 0.5, 0.1422], ["F", "8h", 0.2907, 0.7907, 0], ["F", "32m", 0.0834, 0.2215, 0.3749]], "relaxed_in": "r²SCAN", "starting_structure": "a measured one from the Crystallography Open Database"}, "values": {"static_permittivity": null, "electronic_permittivity": 2.12, "ionic_permittivity": null, "refractive_index": 1.46, "principal_refractive_indices": [1.442, 1.442, 1.485], "birefringence": 0.043, "reflectance_below_the_gap": 0.035, "electronic_polarisability_Å3_per_formula_unit": 16.6, "static_permittivity_tensor": null, "electronic_permittivity_tensor": [[2.08, 0, 0], [0, 2.08, 0], [0, 0, 2.21]], "born_charges_e": [{"site": "K", "mean": 1.39, "tensor": [[1.43, 0, 0], [0, 1.43, 0], [0, 0, 1.31]]}, {"site": "H", "mean": 1.11, "tensor": [[0.23, 0, 0], [0, 0.23, 0], [0, 0, 2.85]]}, {"site": "I", "mean": 4.52, "tensor": [[4.36, -0.09, 0], [-0.09, 4.36, 0], [0, 0, 4.84]]}, {"site": "F1", "mean": -1.28, "tensor": [[-0.84, -0.43, 0], [-0.43, -0.84, 0], [0, 0, -2.16]]}, {"site": "F2", "mean": -0.77, "tensor": [[-0.95, -0.5, 0], [-0.5, -0.95, 0], [0, 0, -0.4]]}, {"site": "F3", "mean": -0.93, "tensor": [[-0.6, -0.34, -0.39], [-0.24, -1.1, -0.58], [-0.33, -0.74, -1.09]]}], "infrared_active_frequencies_cm-1": [-61, 45, 53, 81, 115, 118, 156, 178, 185, 187, 244, 295, 353, 365, 525, 548, 570, 638, 1129, 1187], "permittivity_that_each_adds": null, "other_optical_frequencies_cm-1": [15, 29, 34, 36, 44, 50, 50, 56, 77, 77, 80, 88, 89, 100, 117, 130, 141, 157, 175, 175, 176, 186, 216, 218, 221, 243, 247, 296, 297, 354, 358, 362, 366, 531, 533, 536, 546, 555, 555, 558, 564, 572, 623, 633, 643, 654, 1189, 1350], "highest_polar_longitudinal_frequency_cm-1": 1414}, "ground_state": {"method": "r²SCAN", "program": "dft", "energy_above_hull_meV_per_atom": 0, "magnetic_order": "none"}, "notes_on_the_results": {"notes": ["The static permittivity is too unsure to count as a result. A vibration at Γ is imaginary, at 61i cm⁻¹, so in r²SCAN the crystal would distort, unless zero-point motion or heat holds it. The ions' response holds only at a minimum. Moving the atoms along the vibration at 61i cm⁻¹ would lower the space group to I4cm. From the electrons and the real vibrations alone, the static permittivity would be 4.75 in the plane of a and b and 9.94 along c, with a mean of 6.48. That leaves out a polar vibration that came out imaginary or at zero, so a real crystal's value may be far higher for a field along that vibration's dipole.", "The lowest optical vibration's kinetic energy is 99% F, and the highest one's 95% H.", "By site, the lowest vibration's kinetic energy is 78% F1 and 16% F3.", "A proton lies in a short hydrogen bond, which harmonic vibrations describe poorly.", "The structure's symmetry forbids piezoelectricity."]}, "run_times": {"this_property": ["r²SCAN DFPT Γ-point phonons, permittivity and Born charges with their ground state (32 atoms, 3×3×3 k-mesh, further k-points of its own for the field's response): 64 s on 16 vCPUs (Intel Xeon)."]}}